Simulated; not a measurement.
{"title": "The resistivity that dilute Ge adds to NiAl", "method": "Plane-wave PAW DFT in our DFT code, at 570 eV with a Fermi–Dirac smearing of 0.1 eV. In a small cell of 64 sites, r²SCAN relaxed each defect from one or more shaken starts with no symmetry, and the lowest end was searched for lower electronic and magnetic states in each functional but LAK, which is run without spin, and only where r²SCAN finds no moment. A moment that gains under 0.01 eV is dropped. That form, and up to two within 0.2 eV of it, were then relaxed with their symmetry held in a large cell of 216 sites at the crystal's own lattice, which chose between them. The resistivity is that of a lone defect in the infinite metal, to all orders in the large cell's self-consistent potential (on 4×4×4 k-points), and is averaged over its equivalent sites and orientations. One at.% is one defect for each 100 of the crystal's atoms. PBEsol, RPBE and LAK take the same structure, scaled to their own volume of the crystal. It's the cold, dilute limit, with no phonons, clusters or Kondo effect, and with no spin–orbit coupling unless that is named.", "our tests": "In our r²SCAN tests on about ten symmetric defects in six good metals, a denser mesh or a smearing of 0.04 eV changed the resistivity by at most 2%, and a cell of half the size by at most 4% (or 5% for one very weak scatterer). On 28 impurities' places, about twice as many fresh starts of the same kinds found nothing lower by more than about 0.01 eV, but other kinds of start often did. The functionals' spread is no bound on the error. Where H, B, C, N, O, F, P, S, Cl or Ar stands for a host atom, it was also searched from farther off that site. That found a lower form or pair at about one site in five, as their records say. Other guests had that search only in a few roomy hosts. About 600 of the searched sites also had a wider search in VASP, which led to a still lower form or pair at about 4% of them, so some of the rest probably have one too.", "lab check": "This method passed its lab check on elemental metals. The main method differed from the measured residual resistivities of 67 solutes and vacancies, in 12 elemental metals, by 30% on average, where our limit for passing is 35%. The 6 vacancies were off by a factor of 1.6 on average (5 too high), and the 12 solutes in cobalt by a factor of 1.6 on average (11 too low). The worst was a magnetic solute, too low by a factor of 4.9 in r²SCAN, but within a quarter in three other functionals. The main method differed from 6 less certain values, among them Ru's only two, by a factor of 2.3 on average. We found no measurement for Rh, Ir or a compound.", "host": {"formula": "NiAl", "structure": "CsCl type", "space group": "Pm-3m (221)", "a, b and c in r²SCAN, Å": [2.864, 2.864, 2.864]}, "defects": [{"defect": "Ge on the Ni site", "the added resistivity in the dilute limit, in µΩ·cm per at.%, as a mean over directions": {"r²SCAN": 4.36, "PBEsol": 4.26, "RPBE": 4.31, "LAK": 4.51}, "the methods' range, as % of their mean": 6, "that resistivity from the small cell, in r²SCAN": {"relaxed": 4.05, "with the host's atoms left on their sites": 5.5}, "the relaxed defect, in r²SCAN": {"nearest atoms' distances from it, Å (and those of their sites in the perfect crystal)": ["8 Al at 2.59 (2.48)", "6 Ni at 2.86 (2.86)"], "largest move of a host atom, Å": 0.11, "swelling of the crystal at a fixed number of sites, Å³, from the stress": 7.6, "Bader charge, e": -1.62, "host atoms' median Bader charges, e": {"Ni": -1.95, "Al": 1.94}}, "search": {"starts": 1}}, {"defect": "Ge on the Al site", "the added resistivity in the dilute limit, in µΩ·cm per at.%, as a mean over directions": {"r²SCAN": 0.681, "PBEsol": 0.669, "RPBE": 0.69, "LAK": 0.671}, "the methods' range, as % of their mean": 3, "that resistivity from the small cell, in r²SCAN": {"relaxed": 0.663, "with the host's atoms left on their sites": 0.8}, "the relaxed defect, in r²SCAN": {"nearest atoms' distances from it, Å (and those of their sites in the perfect crystal)": ["8 Ni at 2.45 (2.48)", "6 Al at 2.90 (2.86)"], "largest move of a host atom, Å": 0.03, "swelling of the crystal at a fixed number of sites, Å³, from the stress": 0.6, "Bader charge, e": -0.14, "host atoms' median Bader charges, e": {"Ni": -1.94, "Al": 1.94}}, "search": {"starts": 1}}], "where it sits": {"about": "Each place's energy over the lowest one's, in eV, with any host atom that it replaces returned to the crystal. Vibrations are left out, and this doesn't say how much dissolves. The energies depend on the host's chemical potentials, and are given at the two outer bounds, where one of its own point defects costs nothing. A compound that forms a second phase first can stop an eV or more short of either. A functional is left out if those defects lack it, or if in it they would form by themselves. A place that is lowest at both bounds is lowest at any composition, and otherwise these don't settle it.", "at the bound that is rich in Ni": {"on the Ni site": {"r²SCAN": 2.55, "PBEsol": 2.44, "RPBE": 2.2}, "on the Al site": {"r²SCAN": 0.0, "PBEsol": 0.0, "RPBE": 0.0}}, "at the bound that is rich in Al": {"on the Ni site": {"r²SCAN": 0.5, "PBEsol": 0.44, "RPBE": 0.39}, "on the Al site": {"r²SCAN": 0.0, "PBEsol": 0.0, "RPBE": 0.0}}, "halfway between those": {"on the Ni site": {"r²SCAN": 1.53, "PBEsol": 1.44, "RPBE": 1.3}, "on the Al site": {"r²SCAN": 0.0, "PBEsol": 0.0, "RPBE": 0.0}}}, "series": ["The resistivity of Ge in place of an atom in conductors for wiring", "The resistivity of foreign atoms on the Ni site of NiAl", "The resistivity of foreign atoms on the Al site of NiAl"], "structures, in r²SCAN": {"crystal": {"primitive vectors, Å": [[2.864, 0.0, 0.0], [0.0, 2.864, 0.0], [0.0, 0.0, 2.864]], "atoms, Å": ["Ni 0 0 0", "Al 1.432 1.432 1.432"], "supercell, in primitive vectors": [[3, 3, 3], [-3, 3, -3], [-3, -3, 3]]}, "Ge on the Ni site": {"place in the crystal, Å": [0.0, 0.0, 0.0], "nearest atoms, from there": ["Ge 0 0 0", "Al 1.498 -1.498 -1.498", "Al -1.498 1.498 1.498", "Al 1.498 1.498 1.498", "Al 1.498 1.498 -1.498", "Al 1.498 -1.498 1.498", "Al -1.498 -1.498 -1.498", "Al -1.498 -1.498 1.498", "Al -1.498 1.498 -1.498", "Ni 2.855 0 0", "Ni -2.855 0 0", "Ni 0 0 2.855", "Ni 0 0 -2.855", "Ni 0 2.855 0", "Ni 0 -2.855 0", "Ni 0 2.864 -2.864", "Ni 0 -2.864 2.864", "Ni 0 -2.864 -2.864", "Ni 2.864 2.864 0", "Ni 2.864 -2.864 0", "Ni 2.864 0 2.864", "Ni 2.864 0 -2.864", "Ni -2.864 0 2.864", "Ni -2.864 2.864 0", "Ni 0 2.864 2.864", "Ni -2.864 -2.864 0", "Ni -2.864 0 -2.864"]}, "Ge on the Al site": {"place in the crystal, Å": [1.432, 1.432, 1.432], "nearest atoms, from there": ["Ge 0 0 0", "Ni 1.416 -1.416 -1.416", "Ni 1.416 1.416 -1.416", "Ni 1.416 -1.416 1.416", "Ni -1.416 -1.416 -1.416", "Ni -1.416 -1.416 1.416", "Ni -1.416 1.416 -1.416", "Ni -1.416 1.416 1.416", "Ni 1.416 1.416 1.416", "Al 2.898 0 0", "Al -2.898 0 0", "Al 0 0 2.898", "Al 0 0 -2.898", "Al 0 2.898 0", "Al 0 -2.898 0", "Al 0 2.863 -2.863", "Al 0 -2.863 2.863", "Al 0 -2.863 -2.863", "Al 2.863 2.863 0", "Al 2.863 -2.863 0", "Al 2.863 0 2.863", "Al 2.863 0 -2.863", "Al -2.863 0 2.863", "Al -2.863 2.863 0", "Al 0 2.863 2.863", "Al -2.863 -2.863 0", "Al -2.863 0 -2.863"]}}, "run_times": ["r²SCAN relaxation of the perfect crystal in our DFT code (2 atoms): 6 s on 8 vCPUs (AMD EPYC).", "r²SCAN relaxations from several starts, without symmetry, in our DFT code, 2 runs (64 atoms): 240 to 498 s each on 16 vCPUs (AMD EPYC 9R45, Intel Xeon 6975P-C).", "r²SCAN search for lower electronic states in our DFT code, 2 runs (64 atoms): 156 to 309 s each on 16 vCPUs (AMD EPYC, Intel Xeon 6975P-C).", "PBEsol stresses of the perfect crystal, for its volume, in our DFT code (2 atoms): 8 s on 8 vCPUs (AMD EPYC).", "PBEsol search for lower electronic states in our DFT code, 2 runs (64 atoms): 122 to 134 s each on 16 vCPUs (AMD EPYC, Intel Xeon).", "RPBE stresses of the perfect crystal, for its volume, in our DFT code (2 atoms): 9 s on 8 vCPUs (AMD EPYC).", "RPBE search for lower electronic states in our DFT code, 2 runs (64 atoms): 84 to 112 s each on 16 vCPUs (AMD EPYC, Intel Xeon 6975P-C).", "r²SCAN relaxation in our DFT code, 2 runs (216 atoms): 54 to 60 s each on 16 vCPUs (AMD EPYC).", "r²SCAN residual resistivity in our DFT code, 6 runs (64 to 216 atoms): 26 to 535 s each on 16 vCPUs (AMD EPYC, AMD EPYC 9755, Intel Xeon, Intel Xeon 6975P-C).", "PBEsol residual resistivity in our DFT code, 2 runs (216 atoms): 138 to 346 s each on 16 vCPUs (AMD EPYC, AMD EPYC 9755).", "RPBE residual resistivity in our DFT code, 2 runs (216 atoms): 156 to 349 s each on 16 vCPUs (AMD EPYC, Intel Xeon Platinum 8488C).", "LAK stresses of the perfect crystal, for its volume, in our DFT code (2 atoms): 10 s on 8 vCPUs (AMD EPYC).", "LAK residual resistivity in our DFT code, 2 runs (216 atoms): 385 to 412 s each on 16 vCPUs (Intel Xeon 6975P-C).", "r²SCAN single point on the perfect supercell in our DFT code, 2 runs (64 to 216 atoms): 8 to 26 s each on 16 vCPUs (AMD EPYC).", "PBEsol single point on the perfect supercell in our DFT code (216 atoms): 20 s on 16 vCPUs (AMD EPYC).", "RPBE single point on the perfect supercell in our DFT code (216 atoms): 25 s on 16 vCPUs (AMD EPYC).", "r²SCAN stresses of the perfect crystal, for its volume, in our DFT code (2 atoms): 9 s on 8 vCPUs (AMD EPYC)."]}